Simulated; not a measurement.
{"property": "adsorption energy", "adsorbate": "O3", "adsorbate_name": "ozone", "adsorbate_formula": "O3", "surface": "bare Rh(111)", "series": ["Adsorption of oxidants on bare Rh(111), changing the oxidant", "Adsorption of O3 on the close-packed faces of bare metals, changing the metal"], "definition": "The energy of the slab with one adsorbate, less those of the relaxed clean slab and the free adsorbate, so that a negative one means binding. It has no zero-point, thermal or spin–orbit term.", "method": "Plane-wave PAW DFT, with a dipole correction and Gaussian smearing of 0.2 eV, extrapolated to none. r²SCAN+rVV10 relaxed the slabs at a cutoff of 570 eV with a shifted 2×2 mesh, and their energies are single points with a Γ-centred 3×3 mesh. rev-vdW-DF2 and vdW-DF2 each relaxed the lowest structure and its references again, with no search of its own (so a looser form may be lower in it) and with the slab scaled to its own lattice, at 510 eV (570 for vdW-DF2). The free adsorbate is in a box, at Γ with 0.01 eV of smearing. The DFT code's cutoffs are the middle of a smooth edge, and its single points have its search for lower electronic states. The slab's runs have no spin, though r²SCAN+rVV10 would lower the clean one's free energy at this smearing by 0.10 eV by making it magnetic, which is probably an artefact.", "slab": "The slab was cut from the bulk crystal, with 4 atomic layers. The lowest 2 are held at the bulk's places. Its cell has 64 Rh, and one adsorbate on one side, which is 1.01 per nm².", "search": "The learned potential PET-MAD with D3 and another learned potential proposed poses from 208 starts and 24 further moves. DFT took a few steps in 7 trials, and went on to relax 4. The search was for the whole molecule, and didn't look for its reactions, whose products may lie much lower. Starts were put in contact, so a barrier may lie between the gas and a structure here.", "known_errors": "Against 16 measured energies of NH₃ and small organic molecules on Cu, Ag, Au and Pt, r²SCAN+rVV10 failed our check. It missed them by 0.22 eV on average (31% of their mean), always binding too strongly, and changes between like cases by 0.22 eV (42%). The other methods' errors in the energies were 11% in rev-vdW-DF2, 34% in vdW-DF2 and 55% in RPBE (4 cases). Against the RPA on its own structures, on Cu, Ru, Mo and TiN, r²SCAN+rVV10 bound molecules more strongly by 0.42 eV on average (44%, in 38 cases), and atoms and radicals by 0.45 eV (12%, in 17). rev-vdW-DF2 did so by 21% and 13%. In 70 random cases, two searches that were at least as thorough as this one differed by over 0.05 eV in five (by up to 1.2 eV, or about 50%), and in a sixth only one of them found a minimum with the molecule whole. So a lower structure is missed in a few per cent or more. In 25 cases, 1.3 to 2 times the area moved the energy by 0.02 eV on average (1%), and 0.19 at most. On ten metallic faces two more held layers moved CO's and O's energies by 0.06 eV on average (2%), and by 0.13 at most.", "adsorption_energy_eV": {"r²SCAN+rVV10": -3.17, "rev-vdW-DF2": -2.73, "vdW-DF2": null}, "why_null": {"vdW-DF2": "It didn't keep this form in that functional. It is split into O2 (bonded to the surface's Rh) and O (bonded to the surface's Rh). Within the adsorbate 1 O–O bond opened."}, "agreement": "The 2 functionals agree on the sign. They span 0.44 eV, or 14% of r²SCAN+rVV10's value.", "lower_product_from_another_start": {"about": "So in r²SCAN+rVV10 the whole adsorbate is at best metastable. The barrier to this wasn't calculated and may be high, and other products may lie lower.", "binding": "It is split into O (bonded to the surface's Rh) and O2 (bonded to the surface's Rh). Within the adsorbate 1 O–O bond opened.", "energy_from_the_same_zero_eV": {"r²SCAN+rVV10": -5.74, "rev-vdW-DF2": -5.18, "vdW-DF2": -4.99}}, "log10_of_the_desorption_rate_per_s": {"about": "Only an estimate, which takes the binding energy for the barrier. Its prefactor of 1e16 per second is assumed, and could be off by two or three powers of ten. Each 0.1 eV of error in the energy is about another, and r²SCAN+rVV10 mostly binds too strongly, so the true rate is probably higher, and may lie outside the range. A reaction may come first.", "150 °C": {"r²SCAN+rVV10": -22, "range_over_the_functionals": [-22, -17]}, "300 °C": {"r²SCAN+rVV10": -12, "range_over_the_functionals": [-12, -8]}}, "in_r²SCAN+rVV10": {"geometry": {"about": "A bond here is a distance within 0.4 Å of the sum of two covalent radii, or 0.3 Å with H.", "binding": "3 of its O are each bonded to 1 Rh of the surface.", "bonds_to_the_surface": {"adsorbate O (which had bonds to 1 O) to surface Rh": {"ang": [1.97, 1.97], "bond_index_ICOBI": [0.49, 0.49]}, "adsorbate O (which had bonds to 2 O) to surface Rh": {"ang": [2.16], "bond_index_ICOBI": [0.26]}}, "height_of_its_lowest_O_over_the_outermost_Rh_ang": 1.93, "its_most_changed_bonds_free_and_adsorbed_ang": {"O–O": [[1.257, 1.448], [1.257, 1.447]]}, "angles_free_and_adsorbed_deg": {"at its bonded O": [[118.2], [108.2]]}, "largest_move_in_the_slab_but_for_H_ang": {"Rh": 0.08}, "shortest_distance_to_its_periodic_images_ang": 8.37}, "parts_of_the_energy_eV": {"straining_the_slab": 0.11, "straining_the_adsorbate": 1.42, "joining_the_two_in_those_shapes": -4.7}, "rVV10's_term_within_the_whole_eV": -0.28, "bader_charges_e": {"net_on_the_adsorbate's_atoms": -0.89, "at_its_closest_bonds_before_and_after": {"adsorbate O (which had bonds to 1 O)": [-0.12, -0.4], "adsorbate O (which had bonds to 2 O)": [0.23, -0.1], "surface Rh": [-0.06, 0.23]}}, "dipole_of_the_free_adsorbate_debye": 0.65, "work_function_clean_and_covered_eV": [5.23, 5.62], "d_band_centre_of_the_clean_site_from_the_fermi_level_eV": {"Rh": -1.91}, "vibrations": {"about": "Harmonic and unscaled. The slab is fixed but for atoms bonded to the adsorbate (unless 6.5 or more times as heavy as their partner), so some modes are partly the slab's. The zero-point change is with all of it fixed. The adsorbed list has only modes with over 12% of their kinetic energy on the adsorbate. Modes against the surface are rough, and those under 100 cm⁻¹ aren't listed.", "free_per_cm": [1244, 1152, 749], "adsorbed_per_cm": [722, 559, 530, 451, 388, 243, 228, 191, 181, 129, 125], "change_of_zero_point_energy_on_adsorption_eV": 0.0}, "structure": {"about": "In Å, from the slab's nearest atom, with z along the outward normal.", "cell_ang": [[10.714, 0.0, 0.0], [-5.357, 9.279, 0.0], [0.0, 0.0, 23.0]], "adsorbate": ["O 1.77 1.92 1.88", "O 1.92 0.49 1.94", "O 0.60 -0.11 1.88"], "nearest_atoms_of_the_slab": ["Rh 0.00 0.00 0.00", "Rh 1.38 2.39 0.00", "Rh 2.69 0.04 -0.02", "Rh 1.36 -2.32 -0.07", "Rh 4.07 2.37 -0.07", "Rh -1.33 -2.30 -0.07", "Rh 2.71 4.70 -0.07", "Rh -1.33 2.36 -0.07", "Rh 0.01 4.69 -0.07", "Rh -2.68 0.03 -0.07"]}}, "as_the_other_functionals_relaxed_it": {"rev-vdW-DF2": {"lattice_longer_by_percent": 0.6, "bond_from_its_O_to_Rh_ang": 1.97}}, "orbital_levels_from_the_vacuum_eV": {"about": "An empty level within 1.2 eV of the vacuum is left out.", "r²SCAN+rVV10": {"free_adsorbate": {"highest_filled": -8.2, "lowest_empty": -6.0}}}, "runs_below": "They are those on the slab with its adsorbate, and any that ran out of memory. The references' had like inputs, and are left out with their warnings. The first steps were stopped after six on purpose, which the DFT code can call a failure.", "run_times": ["relaxations with a learned potential, and not DFT (67 atoms): 14 s on one shared H100.", "search for poses with the learned potential PET-MAD-S 1.6.0 and D3 (67 atoms): 486 s on 16 vCPUs (AMD EPYC).", "r²SCAN+rVV10 first steps from several poses in the DFT code, 3 runs (67 atoms): 146 to 864 s each on 8 vCPUs (AMD EPYC, Intel Xeon).", "r²SCAN+rVV10 relaxation (67 atoms): 148 s on 8 vCPUs (Intel Xeon).", "r²SCAN+rVV10 forces at displaced structures, for vibrations, in the DFT code (67 atoms): 1,684 s on 8 vCPUs (AMD EPYC).", "r²SCAN+rVV10 single point, 2 runs (67 atoms): 285 to 570 s each on 8 vCPUs (AMD EPYC).", "rev-vdW-DF2 relaxation, 2 runs (67 atoms): 83 to 135 s each on 8 vCPUs (AMD EPYC).", "rev-vdW-DF2 single point, 2 runs (67 atoms): 79 to 91 s each on 8 vCPUs (AMD EPYC).", "vdW-DF2 relaxation, 2 runs (67 atoms): 118 to 416 s each on 8 vCPUs (AMD EPYC, Intel Xeon).", "vdW-DF2 single point, 2 runs (67 atoms): 145 to 235 s each on 8 vCPUs (Intel Xeon)."]}